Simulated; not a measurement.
{"formula": "WTe2", "space_group": "Cm", "property": "the optical frequencies, with the atoms that move in each", "method": {"name": "lattice dynamics at Γ, starting from the crystal as relaxed in PBE+U (U = 6.2 eV on W)", "program": "our DFT code", "run_in": "PBE+U", "as_run": ["Our DFT code calculated the vibrations at Γ by perturbation theory in PBE+U, for the relaxed crystal, in its magnetic order."], "in_general": "The harmonic frequencies at the zone centre of the primitive cell are calculated in the ground state's own method and magnetic order, for a metal or an insulator. They leave out the longitudinal shift, anharmonicity and the rest of the zone, so they can't show that a crystal is stable. Against 15 or more crystals' measurements, r²SCAN's and HSE06's highest frequency was typically 2 or 3% off, more if soft. Our DFT code gives the force constants, or VASP the forces on displaced atoms, from which our own scripts take them. The scripts impose the crystal's symmetry and the acoustic sum rule, and find the modes."}, "notes": ["Our DFT code calculated the vibrations at Γ by perturbation theory in PBE+U, for the relaxed crystal, in its magnetic order."], "caution": "Some of these results are doubtful; see the notes after them.", "structure": {"cell": {"a": 7.614, "b": 4.396, "c": 12.375, "beta": 101.98}, "sites": [["W", "2a", 0, 0, 0], ["W", "2a", 0.1561, 0, 0.4626], ["Te", "2a", 0.293, 0, 0.8805], ["Te", "2a", 0.5297, 0, 0.5822], ["Te", "2a", 0.7047, 0, 0.1128], ["Te", "2a", 0.7847, 0, 0.3498]], "relaxed_in": "PBE+U (U = 6.2 eV on W)", "starting_structure": "a calculated one from the Materials Project"}, "values": {"lowest_optical_vibration_at_Γ_in_cm⁻¹": 20, "highest_vibration_at_Γ_without_the_longitudinal_shift_in_cm⁻¹": 165}, "notes_on_the_results": {"notes": ["Optical vibrations at Γ in cm⁻¹, each with the element that has the largest share of its kinetic energy: 20 (55% Te), 20 (55% Te), 54 (50% W), 103 (99% Te), 103 (99% Te), 104 (98% Te), 104 (98% Te), 109 (96% Te), 139 (66% Te), 147 (54% W), 160 (57% W), 160 (57% W), 163 (85% Te), 165 (53% W), 165 (53% W). In a polar crystal these are the transverse frequencies.", "Each element's frequency in cm⁻¹, if one of its atoms moved in every primitive cell, all in step, with the other atoms held, as a root mean square over sites and directions: W 118 and Te 111. The root mean square of all the frequencies at Γ, with the three acoustic ones as zero, is 113 cm⁻¹."], "on_the_method": {"caveats": ["Its layers, chains or molecules are all but unbound in this functional, so its volume probably depends on where the relaxation stopped."]}}, "run_times": {"this_calculation": ["Our DFT code, PBE+U DFPT Γ-point phonons with their ground state, 2 runs (6 atoms, spin-polarised): 6.4 min (120 k-points) and 32 min (484 k-points) on 16 vCPUs (Intel Xeon)."]}}